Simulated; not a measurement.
{"formula": "YbPtZn", "space_group": "Pnma", "property": "orbital make-up of the electronic states", "method": {"name": "r²SCAN, with Löwdin's projections of the states", "program": "our DFT code", "known_error": "In our tests on 61 crystals, our DFT code and VASP agreed within 0.05 eV on a centre and 1 point on a share nine times in ten, but another choice of orbitals often changes a share by 10 to 60% of itself, and typically moves a centre by 0.1 eV, or by 0.3 for an early metal's d and 0.7 for a metal's p."}, "notes": ["Our DFT code projects the states on free atoms' orbitals, made orthogonal by Löwdin's method, and our own script averages over energy, so counts and shares are approximate.", "A shell's centre is the mean energy of the middle 80% of its filled states, over all its element's atoms, and its marks are the means around their 10% and 90% points. Its count includes its share of the bonds, so a formally empty shell has one too.", "In our tests against measurement (in arXiv:1505.05245 and arXiv:2007.11150), r²SCAN put the d states of Zn and Cd 1.6 to 3.2 eV too high.", "Energies are from the Fermi level, and states are counted down to −12 eV, or −17 for Yb 5d and Zn 3d. A shell may have gaps between its marks, so its centre is a mean and needn't be a level. Weight in a distant band can pull a mark far out, and the centre too.", "Densities of states are of both spins, and are converged to about 5%, except beside narrow peaks and in dips. Those at the Fermi level are averaged over about 0.1 eV, so beside a steep edge they take in its tail.", "The rest of the states lies in shells that aren't named, such as most elements' outer s, or in no orbital, as between the atoms. Most metals' empty p shells aren't projected on, so their neighbours' counts and shares take in part of that weight.", "The d shell of Yb is wide enough to take in part of the neighbours' states, so its weight in the filled states and at the Fermi level can be too high.", "These states are calculated without spin–orbit coupling, which would split Pt 5d and Yb 4f.", "The remaining notes are on the crystal's structure and ground state.", "r²SCAN binds trivalent Yb too weakly, by about 0.6 eV for each Yb atom beyond its usual error, and divalent YbCl₂ by 0.4, in our tests against measurement. It also puts Yb's filled 4f levels too high, which narrows the gap of a compound of divalent Yb or closes it."], "caution": "The crystal's structure or ground state is in some doubt; see the notes after the results.", "structure": {"cell": {"a": 6.936, "b": 4.197, "c": 7.872}, "sites": [["Yb", "4c", 0.0243, 0.25, 0.1879], ["Pt", "4c", 0.2716, 0.25, 0.8862], ["Zn", "4c", 0.1522, 0.25, 0.5704]], "relaxed_in": "r²SCAN", "starting_structure": "a calculated one from the Materials Project"}, "values": {"filled_shells": {"Yb 5d": {"electrons_per_atom": 2.1, "centre_eV": -3.36, "lower_mark_eV": -6.5, "upper_mark_eV": -0.6}, "Yb 4f": {"electrons_per_atom": 13.7, "centre_eV": -0.33, "lower_mark_eV": -0.4, "upper_mark_eV": -0.3}, "Pt 5d": {"electrons_per_atom": 9.2, "centre_eV": -3.42, "lower_mark_eV": -4.8, "upper_mark_eV": -2.5}, "Zn 3d": {"electrons_per_atom": 10.0, "centre_eV": -7.4, "lower_mark_eV": -7.6, "upper_mark_eV": -7.0}}, "states_at_the_fermi_level_per_eV_per_atom": 0.65, "mean_states_per_eV_per_atom_in_ranges_from_the_fermi_level": {"−1.5 to 0 eV": 3.31, "−0.3 to 0 eV": 4.72, "0 to 0.3 eV": 0.56, "0 to 1.5 eV": 0.56}, "shares_at_the_fermi_level_percent": {"Yb 4f": 48, "Yb 5d": 21, "Pt 5d": 8, "the rest": 23}, "states_at_the_fermi_level_per_eV_per_atom_of_its_element": {"Yb 5d": 0.41, "Yb 4f": 0.93, "Pt 5d": 0.16, "Zn 3d": 0.007}}, "ground_state": {"method": "r²SCAN", "program": "our DFT code", "energy_above_hull_meV_per_atom": 0, "magnetic_order": "none"}, "notes_on_the_results": {"notes": ["Within 1.5 eV of the Fermi level the density of states, per eV and atom and averaged over about 0.1 eV, is highest (19.40) at −0.35 eV. It stays above half of that from −0.42 to −0.23 eV. Within 1.5 eV of the Fermi level it is lowest (0.26) at −1.00 eV.", "The remaining notes are on the crystal's structure and ground state.", "Spin–orbit coupling takes the ground state's density of states at the Fermi level from 0.65 to 1.42 per eV per atom. So large a change may come from a sharp peak, and is then unreliable."]}, "run_times": {"this_property": ["Our DFT code, r²SCAN single point with density of states (12 atoms, 225 k-points, 1,440-point k-mesh for the density of states): 59 s on 16 vCPUs (AMD EPYC)."]}}